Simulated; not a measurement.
{"formula": "AgBi2PtO6", "space_group": "R3", "property": "optical response and colour of a metal", "method": {"name": "r²SCAN", "program": "dft", "known_error": "In our tests on 21 metals, its reflectance near 633 nm missed the measured one by 4 percentage points in the median, but by 19 to 28 in copper, TiN and AuAl₂, and in an earlier test by 38 in VN."}, "notes": ["The spectrum is that of independent particles, without local fields or spin–orbit coupling. The free electrons' damping isn't calculated, but taken as 0.1 eV. The transitions between bands are smeared by 0.1 eV, and their lifetimes, which would smooth peaks and dips, are left out.", "A reflectance is a flat surface's at normal incidence, and the colour is that of its mirror reflection in daylight. They and ε are means over polarisations. The film is free-standing and has that mean ε, and the sunlight is AM1.5G. The sphere is far smaller than the wavelength, and a value for a range is a mean over photon energy.", "The lowest plasmon is taken as the first energy at which ε₁ rises through zero with an ε₂ under 2, or under 5 if that zero is sharp. The strongest peak of energy loss can lie far higher."], "caution": "The crystal's structure or ground state is in some doubt; see the notes after the results.", "structure": {"cell": {"a": 5.749, "c": 15.096}, "sites": [["Ag", "3a", 0, 0, 0], ["Bi", "3a", 0, 0, 0.219], ["Bi", "3a", 0, 0, 0.7371], ["Pt", "3a", 0, 0, 0.5318], ["O", "9b", 0.05, 0.3497, 0.1285], ["O", "9b", 0.0668, 0.6719, 0.2823]], "relaxed_in": "r²SCAN", "starting_structure": "a calculated one from the Alexandria database"}, "values": {"unscreened_plasma_energy_of_free_electrons_eV": 1.8, "least_unscreened_plasma_energy_over_polarisations_eV": 1.65, "polarisation_of_plasmon_and_onset": "across c", "lowest_plasmon_eV": 7.9, "interband_onset_eV": 0.4, "reflectance_percent": {"450 nm": 26, "550 nm": 24, "633 nm": 24, "650 nm": 24}, "permittivity_at_633_nm": {"ε1": 6.9, "ε2": 4.0}, "interband_ε2": {"0.5 eV": 3.1, "0.75 eV": 6.3, "1 eV": 5.8, "1.25 eV": 3.2, "1.5 eV": 1.6, "2 eV": 3.9, "3 eV": 4.3, "5 eV": 5.8}, "colour_CIELAB": {"L*": 57, "a*": -1, "b*": -2, "C*": 2}, "sunlight_absorbed_by_an_opaque_piece_percent": 75, "daylight_through_a_10_nm_film_percent": 64, "width_of_hyperbolic_range_eV": 0.0, "absorption_of_a_small_sphere_in_water_um2_per_um3": {"400 to 700 nm": 9.1, "700 to 1350 nm": 5.3}, "mean_interband_ε2_from_800_to_2500_nm": 4.4}, "ground_state": {"method": "r²SCAN", "program": "dft", "energy_above_hull_meV_per_atom": 94, "magnetic_order": "none"}, "notes_on_the_results": {"notes": ["The free electrons' plasma energy is 1.80 eV (1.9 across c and 1.7 along c). The plasmon is given for light polarised across c, where the crystal conducts best. That polarisation's ε₁ first rises through zero at 0.48 eV, but with an ε₂ of 5.7 that is too damped to count as a plasmon. The lowest zero that is sharp, or has little loss, is the plasmon at 7.90 eV. By axis, the lowest plasmons are: 7.90 eV (a zero at 0.48 eV is too damped) across c and 7.82 eV (a zero at 0.44 eV is too damped) along c.", "Up to 8 eV, the mean ε₂ of the transitions between bands has local peaks of 6.4 at 0.8 eV, 5.1 at 2.7 eV and 6.9 at 6.6 eV. For light polarised across c, the ε₂ of the transitions between bands first reaches 1 at 0.40 eV. A clear window, in which it stays under 1 just above the plasmon, is looked for only where the plasmon lies under 5 eV.", "At 633 nm, depending on the polarisation, it reflects 27% across c and 20% along c, a contrast of 7 points.", "Between 0.5 and 5 eV, a small sphere of it in water absorbs with its most prominent peak at 1.20 eV, where its cross-section for each volume is 8.9 μm² per μm³ and ε is 2.6 + 4.9i for the polarisation that absorbs most. By 5 eV that cross-section has risen further, to 34. The sphere's plasmon needs ε₁ near −3.5 and a small ε₂.", "From 7.33 eV to 7.51 eV, ε₁ is negative for one polarisation and positive for another, and that is the widest of several such stretches. But to count as hyperbolic it has to be larger in size than ε₂ in both, and no such range is 0.05 eV wide. Within that stretch it comes nearest at 7.44 eV, where ε is −0.35 + 4.6i across c and 0.17 + 4.2i along c.", "The remaining notes are on the crystal's structure and ground state.", "The crystal's relaxation moved far from the starting structure."]}, "run_times": {"this_property": ["r²SCAN single point with independent-particle optics (10 atoms, 432 k-points, 102 bands, k·p interpolation between the k-points): 93 s on 4 vCPUs (Intel Xeon)."]}}